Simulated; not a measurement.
{"formula": "LaEuRu4Si4", "space_group": "P4/mmm", "property": "Mössbauer parameters", "of": {"nucleus": "99Ru"}, "method": {"name": "r²SCAN", "program": "dft", "known_error": "In our tests its isomer shifts missed 11 measured ones by 0.06 mm/s on average, of a range of 1.9."}, "notes": ["The parameters are for atoms at rest. Velocities are for the γ ray of 89.4 keV. The coupling is eQVzz, for the excited level's tabulated quadrupole moment Q of +231 mb (Stone, IAEA, INDC(NDS)-0833, 2021).", "The hyperfine field rests on the calculated magnetic order, leaves out its orbital and dipolar parts, which can be as large, and isn't given as a value. In our tests on two oxides, with parallel spins, it was 0.9 and 2.9 times the measured one.", "The isomer shift is against Ru metal, from the density at the nucleus by a straight line that is fitted to the measured shifts of 11 sites. Four of those are complex ions, which we calculated in salts of our own choice. We haven't compared this nucleus's calculated couplings with measured ones.", "Spin–orbit coupling is left out, which can move the gradients at and beside Eu. In our tests it moved some heavy elements' by next to nothing, and Bi's in Bi₂Se₃ by over half.", "The gradients are those of the magnetic state, whose order, uneven filling of the orbitals or slight distortion can give a site a gradient or an asymmetry that the structure's symmetry forbids.", "The remaining notes are on the crystal's structure and ground state.", "r²SCAN puts Eu's filled 4f levels too high, which narrows the gap of a compound of divalent Eu or closes it, and its volume can be 5% too small. It also binds trivalent Eu too weakly, by about 0.6 eV for each Eu atom beyond its usual error, in our test against measurement.", "r²SCAN can choose the wrong magnetic order in a metal."], "caution": "The crystal's structure or ground state is in some doubt; see the notes after the results.", "structure": {"cell": {"a": 4.219, "c": 9.921}, "sites": [["La", "1a", 0, 0, 0], ["Eu", "1d", 0.5, 0.5, 0.5], ["Ru", "4i", 0, 0.5, 0.2513], ["Si", "2g", 0, 0, 0.3612], ["Si", "2h", 0.5, 0.5, 0.143]], "relaxed_in": "r²SCAN", "starting_structure": "a guess, made by putting other elements into another crystal's structure, and relaxing or resizing it with learned potentials"}, "values": {"sites": {"Ru": {"isomer_shift_mm_per_s": -0.3, "quadrupole_coupling_mm_per_s": 0.53, "Vzz_1e21_V_per_m2": 6.83, "asymmetry": 0.07, "Vzz_axis": "along c", "contact_hyperfine_field_T": null}}}, "ground_state": {"method": "r²SCAN", "program": "dft", "energy_above_hull_meV_per_atom": 3, "magnetic_order": "ferromagnetic", "kind_of_order_is_decided_in_this_method": false}, "notes_on_the_results": {"notes": ["At Ru the calculation gives a contact hyperfine field of −1.7 T, counted as positive along the crystal's net spin moment.", "By Löwdin's projections, Ru's d orbitals hold 7.54 electrons, and dxy + dx²−y² − (dxz + dyz)/2 − dz² is −0.21, with z along the axis of Vzz. These counts move charge from anions to cations, so they compare only between sites with like neighbours, and to about 0.03 electron. A positive imbalance makes Vzz more positive, but uneven p orbitals, which aren't counted, often outweigh it.", "The remaining notes are on the crystal's structure and ground state.", "The magnetic order is undecided, since the lowest states are too close to rank with confidence."]}, "run_times": {"this_property": ["r²SCAN single point with electric field gradients, 2 runs (10 atoms, spin-polarised): 51 s (1,024 k-points) and 2.1 min (2,250 k-points) on 16 vCPUs (Intel Xeon).", "r²SCAN single point (10 atoms, 576 k-points, spin-polarised): 60 s on 16 vCPUs (Intel Xeon).", "Together these used 64 vCPU-minutes."]}}